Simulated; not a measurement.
{"formula": "Be4Si2O7(OH)2", "space_group": "Cmc2_1", "property": "the elastic constants, and the bulk, shear and Young's moduli", "method": {"name": "small strains, starting from the crystal as relaxed in revPBE+D3", "program": "our DFT code", "run_in": "revPBE+D3", "as_run": ["Our DFT code strained the relaxed crystal, in revPBE+D3."], "in_general": "The cell is strained slightly along each independent direction, its atoms are relaxed, and the elastic constants are read from the stresses, in the ground state's own method and magnetic order. The moduli are Hill's means for a dense polycrystal at 0 K. They say how a perfect crystal gives at first, and nothing of when it yields or breaks. Our DFT code, VASP or ABINIT gives the forces and stresses, and our own scripts fit the constants to them. Outside our DFT code they also relax the atoms, and they correct VASP's stress for its cutoff."}, "notes": ["Our DFT code strained the relaxed crystal, in revPBE+D3."], "structure": {"cell": {"a": 8.663, "b": 15.037, "c": 4.557}, "sites": [["Be", "8b", 0.1696, 0.0548, 0], ["Be", "8b", 0.1713, 0.2781, 0.4954], ["H", "4a", 0, 0.1387, 0.7782], ["H", "4a", 0, 0.1953, 0.2668], ["Si", "8b", 0.1733, 0.3874, 0.9966], ["O", "4a", 0, 0.0966, 0.9409], ["O", "4a", 0, 0.2369, 0.4318], ["O", "4a", 0, 0.4233, 0.9239], ["O", "8b", 0.1997, 0.289, 0.8485], ["O", "8b", 0.2005, 0.0437, 0.3532], ["O", "8b", 0.2027, 0.3768, 0.35]], "relaxed_in": "revPBE+D3", "starting_structure": "a measured one from the Crystallography Open Database"}, "values": {"bulk_modulus_in_GPa": 70, "shear_modulus_in_GPa": 77, "Young's_modulus_in_GPa": 169}, "notes_on_the_results": {"notes": ["Elastic constants in GPa (atoms relaxed under strains of about 1%, x along a and y in the plane of a and b): C₁₁ = 201, C₁₂ = 5.4, C₁₃ = 19.6, C₂₂ = 148, C₂₃ = 11.0, C₃₃ = 225, C₄₄ = 93.2, C₅₅ = 58.2, C₆₆ = 62.2.", "A polycrystal, by Hill's mean: bulk modulus 70.5 GPa, shear modulus 76.7 GPa, Young's modulus 169 GPa, Poisson's ratio 0.10."]}, "run_times": {"this_calculation": ["Our DFT code, revPBE+D3 relaxation in a fixed cell for the elastic constants, 7 runs (34 atoms, 64 k-points): from 13 s (5 steps) to 20 s (3 steps) on 16 vCPUs, summing to 1.9 min."]}}